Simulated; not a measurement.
{"formula": "WMo3Se4S4", "space_group": "P3m1", "property": "band gap", "method": {"name": "HSE06, without phonons or spin–orbit coupling, but for the values that name the coupling", "program": "dft", "known_error": "In our tests on 27 semiconductors to which it gave under 1 eV, HSE06 missed the measured gap by 0.2 eV on average."}, "notes": ["The change that spin–orbit coupling makes to the gap is from HSE06 made self-consistent with it.", "In our tests on 16 gaps under 4 eV, HSE06 with the coupling was 0.2 eV narrower than measured on average, and it can be 1 eV narrower in an ionic crystal."], "caution": "The crystal's structure or ground state is in some doubt; see the notes after the results.", "structure": {"cell": {"a": 3.236, "c": 25.564}, "sites": [["W", "1a", 0, 0, 0], ["Mo", "1a", 0, 0, 0.4912], ["Mo", "1b", "1/3", "2/3", 0.25], ["Mo", "1b", "1/3", "2/3", 0.7409], ["Se", "1a", 0, 0, 0.6751], ["Se", "1a", 0, 0, 0.8067], ["Se", "1b", "1/3", "2/3", 0.0661], ["Se", "1b", "1/3", "2/3", 0.9339], ["S", "1a", 0, 0, 0.1899], ["S", "1a", 0, 0, 0.3101], ["S", "1b", "1/3", "2/3", 0.4311], ["S", "1b", "1/3", "2/3", 0.5513]], "relaxed_in": "r²SCAN+rVV10", "starting_structure": "a calculated one from the Alexandria database"}, "values": {"band_gap_eV": 0.9, "gap_type": "direct", "valence_top_at": "K", "conduction_bottom_at": "K", "least_direct_gap_eV": 0.9, "band_gap_with_spin_orbit_eV": 0.61, "least_direct_gap_with_spin_orbit_eV": 0.61}, "ground_state": {"method": "r²SCAN+rVV10", "program": "dft", "energy_above_hull_meV_per_atom": 29, "band_gap_eV": 0.61, "band_gap_with_spin_orbit_eV": 0.44, "magnetic_order": "none"}, "notes_on_the_results": {"notes": ["The remaining notes are on the crystal's structure and ground state.", "Another structure of this formula, one from the Materials Project in space group P3m1 too but with its atoms arranged differently, lies 15 meV per atom below the crystal."]}, "run_times": {"this_property": ["HSE06 single point with band energies, 2 runs (12 atoms): 15 s (25 k-points, bands at 1 k-point) and 91 s (144 k-points, bands at 3 k-points) on 16 vCPUs (AMD EPYC).", "HSE06 single point (12 atoms, 144 k-points): 39 s on 16 vCPUs (AMD EPYC).", "HSE06+SOC single point with band energies (12 atoms, 25 k-points, bands at 1 k-point): 1.9 min on 16 vCPUs (AMD EPYC).", "Together these used 69 vCPU-minutes."]}}